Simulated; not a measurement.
{"property": "segregation of a dopant, solute or vacancy to a planar fault", "host": "Ru", "host_structure": "fcc", "fault": "coherent twin boundary on (1 1 1)", "guest": "Sn on a site of Ru", "series": ["Guests on sites of Ru at the coherent twin boundary on (1 1 1) in fcc Ru"], "definition": "A segregation energy is that of the cell with the guest at a site, less that with it at the reference, 8.7 Å from the fault's middle. A negative one means that the fault binds the guest.", "method": "r²SCAN, with plane waves and PAW, in a fixed periodic cell of 192 sites, in which the faults lie 17 Å apart and the guest 9.3 Å from its images. The learned potential PET-MAD, which knows no charge, relaxed 15 starts, with the guest or its neighbours pushed off each site. r²SCAN relaxed every atom, from each ideal site, keeping each start's symmetry. The plane waves faded out smoothly about a cutoff of 450 eV, with Gaussian smearing of 0.2 eV, and energies are taken to zero width. It was relaxed on 4×4×1 k-points, and its energy is on 7×7×2. The DFT code's search for lower electronic states ran on each final structure, on the coarser mesh, and included magnetic ones. PBEsol and RPBE repeated the main sites as single points on r²SCAN's structures, at 360 and 360 eV. The structures were scaled by 0.996 for PBEsol and 1.012 for RPBE, which brings the pure host to that functional's own volume. There is no spin–orbit coupling, and no vibration or temperature. Neighbours are listed out to 3.27 Å, or to 1.22 times the nearest one's distance if that is more.", "known_errors": "No segregation energy has been checked directly. The changes that they imply in an intrinsic fault's energy missed their check against four measured alloys of Cu and Ag, with 5 to 10% of solute: all fell, as measured, but the median error was 75% (8 mJ/m²), and the three of Cu fell too far. Wider or longer cells, or denser k-meshes, moved the energies of ten substitutional solutes in nonmagnetic elemental metals by 0.005 eV (5%) on average, and at most by 0.02. Larger cells weren't tried in compounds. A search with three times the starts and no symmetry changed one of 13 cases drawn at random, none of them an interstitial, by over 0.01 eV. That was Ni in TiN, by 0.06, which can leave its site in several directions. A metal's expansion is an estimate, corrected by the finer mesh's stress and a guessed stiffness, and can differ by 0.05 Å from its relaxed structure's.", "doubts": ["Some of these results are doubtful; see the notes after them."], "segregation_energy_on_the_site_nearest_the_fault's_middle_eV": {"r2SCAN": 0.407, "PBEsol": 0.379, "RPBE": 0.386}, "agreement": "The methods agree on the sign. They span 0.028, or 7% of their mean size.", "lowest_site_near_the_fault": {"height_ang": -4.36, "segregation_energy_eV": {"r2SCAN": -0.044, "PBEsol": -0.047, "RPBE": -0.04}}, "sites": [{"height_ang": 0.0, "segregation_energy_eV": {"r2SCAN": 0.407, "PBEsol": 0.379, "RPBE": 0.386}, "r2SCAN": {"without_the_guest": {"stacking": "hexagonal", "neighbours_ang": "6 Ru at 2.638, 6 Ru at 2.677", "bader_charge_e": 0.01}, "neighbours_ang": "6 Ru at 2.720, 6 Ru at 2.764", "move_off_the_site_ang": 0.0, "bader_charge_e": 0.61, "segregation_on_the_coarser_mesh_eV": 0.456}}, {"height_ang": -2.14, "segregation_energy_eV": {"r2SCAN": 0.326, "PBEsol": 0.306, "RPBE": 0.301}, "r2SCAN": {"without_the_guest": {"stacking": "cubic", "neighbours_ang": "3 Ru at 2.638, 6 Ru at 2.677, 3 Ru at 2.709", "bader_charge_e": 0.0}, "neighbours_ang": "3 Ru at 2.747, 3 Ru at 2.757, 6 Ru at 2.767", "move_off_the_site_ang": 0.08, "bader_charge_e": 0.59, "segregation_on_the_coarser_mesh_eV": 0.357}}, {"height_ang": -4.36, "segregation_energy_eV": {"r2SCAN": -0.044, "PBEsol": -0.047, "RPBE": -0.04}, "r2SCAN": {"without_the_guest": {"stacking": "cubic", "neighbours_ang": "3 Ru at 2.661, 6 Ru at 2.677, 3 Ru at 2.709", "bader_charge_e": -0.01}, "neighbours_ang": "6 Ru at 2.762, 3 Ru at 2.776, 3 Ru at 2.794", "move_off_the_site_ang": 0.01, "bader_charge_e": 0.56, "segregation_on_the_coarser_mesh_eV": -0.039}}, {"height_ang": -6.53, "segregation_energy_eV": {"r2SCAN": 0.14}, "r2SCAN": {"without_the_guest": {"stacking": "cubic", "neighbours_ang": "3 Ru at 2.661, 6 Ru at 2.677, 3 Ru at 2.682", "bader_charge_e": 0.01}, "neighbours_ang": "6 Ru at 2.761, 3 Ru at 2.774, 3 Ru at 2.779", "move_off_the_site_ang": 0.0, "bader_charge_e": 0.58, "segregation_on_the_coarser_mesh_eV": 0.125}}, {"height_ang": -8.72, "role": "the reference", "stands_at_eV": 0.0, "r2SCAN": {"without_the_guest": {"stacking": "cubic", "neighbours_ang": "6 Ru at 2.677, 6 Ru at 2.682", "bader_charge_e": 0.0}, "neighbours_ang": "6 Ru at 2.764, 6 Ru at 2.780", "move_off_the_site_ang": 0.0, "bader_charge_e": 0.56}}], "change_in_the_fault's_energy_for_each_percent_of_those_sites_mJ_per_m2": {"about": "It's an estimate for dilute guests spread at random, with no segregation. One part sums the energies on the 5 atomic planes of Ru nearest the fault, and is uncertain by about 18.1, from the reference alone. The other is from the fault's own stress, as each per cent changes the lattice by +0.162%, taken as alike along all axes.", "r2SCAN": 18.8, "its_parts": {"from_the_sites": 25.1, "from_the_lattice": -6.2}}, "relaxation_volume_at_the_reference_from_the_cell's_pressure_r2SCAN_ang3": 6.6, "clean_fault_r2SCAN": {"energy_mJ_per_m2": -252, "expansion_along_the_normal_ang": -0.04, "volume_for_each_site_ang3": 13.53}, "perfect_crystal_r2SCAN": {"space_group": "Fm-3m (225)", "unstrained_cell_to_which_the_indices_refer": {"a_ang": 3.786, "b_ang": 3.786, "c_ang": 3.786, "alpha": 90.0, "beta": 90.0, "gamma": 90.0}, "bulk_modulus_at_fixed_shape_and_sites_GPa": 332}, "structures_r2SCAN": {"about": "The atoms are those nearest the guest, in Å from it, with z along the fault's normal.", "cell_ang": [[8.031, -4.636, 0.0], [0.0, 9.273, 0.0], [0.0, 0.0, 34.883]], "at_a_height_of_0.0_ang": ["Sn 0.000 0.000 0.000", "Ru 1.351 2.360 0.000", "Ru 2.720 -0.010 0.000", "Ru -1.368 -2.350 0.000", "Ru 1.368 -2.350 0.000", "Ru -2.720 -0.010 0.000", "Ru -1.351 2.360 0.000", "Ru -1.402 0.809 -2.241", "Ru -1.402 0.809 2.241", "Ru 0.000 -1.619 -2.241", "Ru 0.000 -1.619 2.241", "Ru 1.402 0.809 -2.241", "Ru 1.402 0.809 2.241", "Ru -2.672 -1.543 -2.141", "Ru -2.672 -1.543 2.141", "Ru 2.672 -1.543 -2.141", "Ru 2.672 -1.543 2.141", "Ru 0.000 3.086 -2.141", "Ru 0.000 3.086 2.141", "Ru 4.014 0.782 -2.148", "Ru 4.014 0.782 2.148", "Ru -2.684 3.085 -2.148", "Ru -2.684 3.085 2.148", "Ru -1.330 -3.867 -2.148", "Ru -1.330 -3.867 2.148", "Ru 1.330 -3.867 -2.148", "Ru 1.330 -3.867 2.148", "Ru 2.684 3.085 -2.148", "Ru 2.684 3.085 2.148", "Ru -4.014 0.782 -2.148"], "at_the_reference": ["Sn 0.000 0.000 0.000", "Ru 1.382 2.394 0.000", "Ru 2.764 0.000 0.000", "Ru -1.382 -2.394 0.000", "Ru 1.382 -2.394 0.000", "Ru -2.764 0.000 0.000", "Ru -1.382 2.394 0.000", "Ru 1.386 0.800 -2.273", "Ru -1.386 -0.800 2.273", "Ru 1.386 -0.800 2.273", "Ru 0.000 -1.600 -2.273", "Ru 0.000 1.600 2.273", "Ru -1.386 0.800 -2.273", "Ru 2.661 1.536 2.182", "Ru -2.661 -1.536 -2.182", "Ru 0.000 -3.072 2.182", "Ru 2.661 -1.536 -2.182", "Ru -2.661 1.536 2.182", "Ru 0.000 3.072 -2.182", "Ru 4.015 2.318 0.000", "Ru 0.000 4.636 0.000", "Ru 4.015 -2.318 0.000", "Ru 1.334 0.770 4.374", "Ru -1.334 -0.770 -4.374", "Ru 0.000 -1.540 4.374", "Ru 1.334 -0.770 -4.374", "Ru -1.334 0.770 4.374", "Ru 0.000 1.540 -4.374", "Ru -4.007 -0.780 2.202", "Ru 2.679 3.080 -2.202"]}, "notes_on_the_results": {"doubts": ["The two farthest sites differ by 0.140 eV, or 34% of the largest energy near the fault, so the reference is that uncertain."]}, "run_times": ["r²SCAN relaxation of the perfect crystal, in the DFT code (1 atoms): 14 s on 8 vCPUs (AMD EPYC).", "r²SCAN relaxation of a fault, with single points of it and of the perfect crystal, in the DFT code (16 atoms): 452 s on 16 vCPUs (AMD EPYC).", "a search of a guest's sites and forms on the learned potential PET-MAD (192 atoms): 99 s on 16 vCPUs (AMD EPYC).", "r²SCAN runs of the wide cell without a guest, in the DFT code, 2 runs (192 atoms): 336 to 582 s each on 16 vCPUs (AMD EPYC, Intel Xeon).", "r²SCAN relaxation and single point of a guest at one site, in the DFT code, 5 runs (192 atoms): 1,103 to 2,658 s each on 32 vCPUs (AMD EPYC, Intel Xeon).", "PBEsol search for the perfect crystal's volume, in the DFT code (1 atoms): 8 s on 8 vCPUs (AMD EPYC).", "PBEsol single points on r²SCAN's structures, in the DFT code, 4 runs (192 atoms): 872 to 2,430 s each on 16 vCPUs (Intel Xeon 6975P-C).", "RPBE search for the perfect crystal's volume, in the DFT code (1 atoms): 7 s on 8 vCPUs (AMD EPYC).", "RPBE single points on r²SCAN's structures, in the DFT code, 4 runs (192 atoms): 996 to 5,478 s each on 16 vCPUs (Intel Xeon 6975P-C, Intel Xeon Platinum 8259CL)."]}